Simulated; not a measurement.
{"formula": "MoO3", "space_group": "Pc", "property": "orbital make-up of the electronic states", "method": {"name": "r²SCAN+rVV10, with Löwdin's projections of the states", "program": "our DFT code", "known_error": "In our tests on 61 crystals, our DFT code and VASP agreed within 0.05 eV on a centre and 1 point on a share nine times in ten, but another choice of orbitals often changes a share by 10 to 60% of itself, and typically moves a centre by 0.1 eV, or by 0.3 for an early metal's d and 0.7 for a metal's p."}, "notes": ["Our DFT code projects the states on free atoms' orbitals, made orthogonal by Löwdin's method, and our own script averages over energy, so counts and shares are approximate.", "A shell's centre is the mean energy of the middle 80% of its filled states, over all its element's atoms, and its marks are the means around their 10% and 90% points. Its count includes its share of the bonds, so a formally empty shell has one too.", "What a shell has below the lowest energy that is counted, as in the 2s bands of N, O and F, is left out, so its count can be short.", "Energies are from the valence-band top, and states are counted down to −12 eV. A shell may have gaps between its marks, so its centre is a mean and needn't be a level. Weight in a distant band can pull a mark far out, and the centre too.", "The shares of the highest filled and the lowest empty state are means over any states that are degenerate with them. Those within 0.3 eV can differ, since a flatter band nearby can outweigh that state.", "The rest of the states lies in shells that aren't named, such as most elements' outer s, or in no orbital, as between the atoms. Most metals' empty p shells aren't projected on, so their neighbours' counts and shares take in part of that weight.", "The remaining notes are on the crystal's structure and ground state.", "The gap in r²SCAN+rVV10 is typically 20 to 30% too narrow, by our tests."], "caution": "The crystal's structure or ground state is in some doubt; see the notes after the results.", "structure": {"cell": {"a": 8.363, "b": 4.878, "c": 5.328, "beta": 112.34}, "sites": [["Mo", "2a", 0, 0.23, 0], ["Mo", "2a", 0.4989, 0.2696, 0.2446], ["O", "2a", -0.024, 0.5398, 0.1695], ["O", "2a", 0.107, -0.0299, 0.8019], ["O", "2a", 0.2937, 0.39, 0.1203], ["O", "2a", 0.482, 0.0244, 0.9339], ["O", "2a", 0.6026, 0.5064, 1.0299], ["O", "2a", 0.8024, 0.0815, 0.8817]], "relaxed_in": "r²SCAN+rVV10", "starting_structure": "a calculated one from the Materials Project"}, "values": {"filled_shells": {"Mo 4d": {"electrons_per_atom": 3.3, "centre_eV": -4.61, "lower_mark_eV": -6.2, "upper_mark_eV": -2.6}, "O 2p": {"electrons_per_atom": 4.7, "centre_eV": -2.91, "lower_mark_eV": -5.6, "upper_mark_eV": -0.9}}, "shares_within_0.3_eV_of_the_valence_band_top_percent": {"O 2p": 98, "Mo 4d": 1, "the rest": 1}, "shares_within_0.3_eV_of_the_conduction_band_bottom_percent": {"Mo 4d": 68, "O 2p": 30, "the rest": 2}, "shares_of_the_highest_filled_state_percent": {"O 2p": 99, "Mo 4d": 1, "the rest": 1}, "shares_of_the_lowest_empty_state_percent": {"Mo 4d": 69, "O 2p": 30, "the rest": 1}}, "ground_state": {"method": "r²SCAN+rVV10", "program": "our DFT code", "energy_above_hull_meV_per_atom": 79, "magnetic_order": "none"}, "notes_on_the_results": {"notes": ["The remaining notes are on the crystal's structure and ground state.", "The crystal's relaxation moved far from the starting structure.", "The crystal lies 79 meV per atom above another structure of this formula, in space group P2_1/c."]}, "run_times": {"this_property": ["Our DFT code, r²SCAN+rVV10 single point with density of states (16 atoms, 100 k-points, 924-point k-mesh for the density of states): 47 s on 16 vCPUs (AMD EPYC)."]}}